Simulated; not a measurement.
{"formula": "KRuH2Cl8", "space_group": "P-1", "property": "Bader charges", "method": {"name": "r²SCAN+rVV10, with Bader's analysis of the density", "program": "our DFT code", "known_error": "In our tests on over 100 crystals, our DFT code's and VASP's mean charges of an element differed by 0.01 e in the median, and by about 0.3 e at most, in perchlorates, where our DFT code's match a calculation with all the electrons."}, "notes": ["Sites are numbered by element in the order of the structure's list, and are given only where an element's atoms differ by 0.05 e or more.", "A Bader charge is not an oxidation state: in a salt it's usually smaller, and in an alloy it also counts how the atoms share the space.", "Our own script averages the atoms' charges, and gives any maximum of the density on a bond between two like atoms of a non-metal or metalloid to those atoms.", "The remaining notes are on the crystal's structure and ground state.", "Without a U, the gap in r²SCAN+rVV10 of a compound with moments on an open d shell can be several times too narrow.", "r²SCAN+rVV10 can choose the wrong magnetic order, or give one to a crystal that really has none."], "caution": "The crystal's structure or ground state is in some doubt; see the notes after the results.", "values": {"mean_charges_e": {"K": 0.9, "Ru": 1.58, "H": 0.38, "Cl": -0.4}, "charges_of_unlike_sites_e": {"Cl1": -0.39, "Cl2": -0.37, "Cl3": -0.43, "Cl4": -0.42}, "mean_basin_volumes_Å3": {"K": 21.9, "Ru": 11.8, "H": 3.4, "Cl": 28.6}}, "structure": {"cell": {"a": 6.037, "b": 7.418, "c": 6.217, "alpha": 85.5, "beta": 98.32, "gamma": 102.09}, "sites": [["K", "1a", 0, 0, 0], ["Ru", "1e", 0.5, 0.5, 0], ["H", "2i", 0.3712, 0.8028, 0.5934], ["Cl", "2i", 0.2042, 0.8936, 0.5502], ["Cl", "2i", 0.1452, 0.438, 0.8028], ["Cl", "2i", 0.4303, 0.7706, 0.1082], ["Cl", "2i", 0.3515, 0.3396, 0.301]], "relaxed_in": "r²SCAN+rVV10", "starting_structure": "a calculated one from the Alexandria database"}, "ground_state": {"method": "r²SCAN+rVV10", "program": "our DFT code", "energy_above_hull_meV_per_atom": 6, "magnetic_order": "antiferromagnetic"}, "notes_on_the_results": {"notes": ["The remaining notes are on the crystal's structure and ground state.", "The crystal's relaxation moved far from the starting structure.", "The crystal's strongest bonds, judged by their lengths, formed layers before its relaxation, and now form a three-dimensional network.", "The ground state leaves out spin–orbit coupling, which is strong on Ru, and can change or remove the moments, and with them the order and any gap."]}, "run_times": {"this_property": ["Our DFT code, r²SCAN+rVV10 single point with Bader charges (24 atoms, 80 k-points, spin-polarised): 38 s on 16 vCPUs (Intel Xeon)."]}}